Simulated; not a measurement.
{"formula": "C4H10N4S2", "space_group": "P2_1/c", "property": "Bader charges", "method": {"name": "r²SCAN+rVV10, with Bader's analysis of the density", "program": "our DFT code", "known_error": "In our tests on over 100 crystals, our DFT code's and VASP's mean charges of an element differed by 0.01 e in the median, and by about 0.3 e at most, in perchlorates, where our DFT code's match a calculation with all the electrons."}, "notes": ["Sites are numbered by element in the order of the structure's list, and are given only where an element's atoms differ by 0.05 e or more.", "A Bader charge is not an oxidation state: in a salt it's usually smaller, and in an alloy it also counts how the atoms share the space.", "Our own script averages the atoms' charges, and gives any maximum of the density on a bond between two like atoms of a non-metal or metalloid to those atoms.", "The remaining notes are on the crystal's structure and ground state.", "In a crystal of molecules, the gap in r²SCAN+rVV10 was typically 35 to 45% narrower than by G₀W₀ in our tests."], "structure": {"cell": {"a": 6.994, "b": 7.68, "c": 16.025, "beta": 102.2}, "sites": [["C", "4e", 0.0393, 0.0911, 0.0108], ["C", "4e", 0.0644, 0.5866, 0.1574], ["C", "4e", 0.4294, 0.0511, 0.4664], ["C", "4e", 0.4497, 0.5234, 0.3619], ["H", "4e", 0.0527, 0.688, 0.5283], ["H", "4e", 0.0903, 0.2574, 0.1157], ["H", "4e", 0.0991, 0.621, 0.3869], ["H", "4e", 0.1335, 0.0459, 0.1411], ["H", "4e", 0.1883, 0.1026, 1.0005], ["H", "4e", 0.2792, 0.0358, 0.4746], ["H", "4e", 0.3468, 0.057, 0.3348], ["H", "4e", 0.3995, 0.6452, 0.8749], ["H", "4e", 0.4185, 0.0044, 0.6297], ["H", "4e", 0.4667, 0.1893, 0.4691], ["N", "4e", 0.0416, 0.13, 0.1013], ["N", "4e", 0.1501, 0.0161, 0.6243], ["N", "4e", 0.3593, 0.6272, 0.392], ["N", "4e", 0.4399, 0.5142, 0.8806], ["S", "4e", 0.0553, 0.2305, 0.2998], ["S", "4e", 0.4224, 0.6184, 0.6779]], "relaxed_in": "r²SCAN+rVV10", "starting_structure": "a measured one from the Crystallography Open Database"}, "values": {"mean_charges_e": {"C": 0.41, "H": 0.33, "N": -1.3, "S": 0.16}, "charges_of_unlike_sites_e": {"C1": 0.31, "C2": 0.5, "C3": 0.3, "C4": 0.51, "H1": 0.08, "H2": 0.51, "H3": 0.51, "H4": 0.47, "H5": 0.07, "H6": 0.07, "H7": 0.47, "H8": 0.51, "H9": 0.51, "H10": 0.08, "N1": -1.17, "N2": -1.45, "N3": -1.45, "N4": -1.16}, "mean_basin_volumes_Å3": {"C": 9.7, "H": 4.2, "N": 17.3, "S": 30.0}}, "ground_state": {"method": "r²SCAN+rVV10", "program": "our DFT code", "energy_above_hull_meV_per_atom": 115, "magnetic_order": "none"}, "run_times": {"this_property": ["Our DFT code, r²SCAN+rVV10 single point with Bader charges (80 atoms, 48 k-points): 43 s on 16 vCPUs (AMD EPYC)."]}}